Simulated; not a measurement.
{"formula": "Nb12O29", "space_group": "C2/m", "property": "relaxed structure and formation energy", "method": {"name": "r²SCAN", "program": "dft", "known_error": "On oxides and halides in our tests, it missed measured formation enthalpies by 0.07 eV per atom and volumes by 1% on average. Its competing phases and elements may have used one too. Put on one zero, their energies agreed within 0.13 meV per atom in nine of ten, but about one magnetic run in fifty ended in another state."}, "notes": ["A learned potential took the relaxation's first steps, and DFT finished it. No distortion of lower symmetry was looked for, except any that an order of spins or orbitals brings, so the crystal may be unstable against one.", "The hull is built from a list of measured and predicted phases of these elements, in the same method. Most of those were relaxed by a learned potential and then loosely by DFT, which in a few left the potential's cell as it was.", "In our tests the cohesive energies of 22 transition metals missed by 0.4 eV per atom on average, and a compound carries its elements' errors in proportion.", "The states at the Fermi level are averaged over about 0.1 eV.", "A label such as Nb1 counts that element's sites, in the structure's order.", "The formation energy is relative to bcc Nb and O₂ molecules.", "Without a U, r²SCAN can turn an insulating oxide or halide with moments into a metal.", "r²SCAN can give a metal moments that are too large, or that the real one lacks, and can choose the wrong order."], "caution": "Some of these results are doubtful; see the notes after them.", "structure": {"cell": {"a": 20.845, "b": 3.812, "c": 15.786, "beta": 113.1}, "sites": [["Nb", "4i", 0.0386, 0, 0.1305], ["Nb", "4i", 0.0669, 0, 0.6016], ["Nb", "4i", 0.1191, 0, 0.4032], ["Nb", "4i", 0.1447, 0, 0.871], ["Nb", "4i", 0.2228, 0, 0.1324], ["Nb", "4i", 0.3011, 0, 0.4002], ["O", "2a", 0, 0, 0], ["O", "4i", 0.031, 0, 0.4385], ["O", "4i", 0.0567, 0, 0.8672], ["O", "4i", 0.0771, 0, 0.2831], ["O", "4i", 0.0992, 0, 0.7235], ["O", "4i", 0.1377, 0, 0.1385], ["O", "4i", 0.1659, 0, 0.5729], ["O", "4i", 0.1895, 0, 0.0013], ["O", "4i", 0.2184, 0, 0.4163], ["O", "4i", 0.249, 0, 0.8586], ["O", "4i", 0.2704, 0, 0.2776], ["O", "4i", 0.3336, 0, 0.1396], ["O", "4i", 0.3664, 0, 0.5563], ["O", "4i", 0.4131, 0, 0.413], ["O", "4i", 0.4547, 0, 0.8508]], "relaxed_in": "r²SCAN", "before_relaxation": {"source": "a calculated one from the Materials Project", "space_group": "C2/m", "cell": {"a": 21.13, "b": 3.87, "c": 16.013, "beta": 113.09}, "sites": [["Nb", "4i", 0.04, 0, 0.1315], ["Nb", "4i", 0.067, 0, 0.6013], ["Nb", "4i", 0.1196, 0, 0.4031], ["Nb", "4i", 0.1438, 0, 0.8708], ["Nb", "4i", 0.224, 0, 0.1327], ["Nb", "4i", 0.3018, 0, 0.4007], ["O", "2a", 0, 0, 0], ["O", "4i", 0.0305, 0, 0.4366], ["O", "4i", 0.055, 0, 0.8653], ["O", "4i", 0.0784, 0, 0.2824], ["O", "4i", 0.1002, 0, 0.7236], ["O", "4i", 0.1385, 0, 0.1389], ["O", "4i", 0.1656, 0, 0.5716], ["O", "4i", 0.1876, 0, 0.0012], ["O", "4i", 0.2186, 0, 0.4161], ["O", "4i", 0.2482, 0, 0.859], ["O", "4i", 0.2706, 0, 0.2777], ["O", "4i", 0.3343, 0, 0.139], ["O", "4i", 0.367, 0, 0.5577], ["O", "4i", 0.4134, 0, 0.4142], ["O", "4i", 0.4537, 0, 0.8512]]}}, "values": {"formation_energy_eV_per_atom": -2.881, "energy_above_hull_meV_per_atom": 0, "cohesive_energy_eV_per_atom": 6.77, "band_gap_eV": 0.0, "states_at_fermi_level_per_eV_per_atom": 0.16, "unenhanced_sommerfeld_coefficient_mJ_per_K2_per_mol_of_atoms": 0.37, "density_g_per_cm3": 4.55, "volume_Å3_per_atom": 14.07, "magnetic_order": "ferromagnetic", "kind_of_order_is_decided_in_this_method": false, "net_moment_μB_per_formula_unit": 1.41, "dimensions_of_bonding": 3, "is_polar": false, "nearest_neighbours_Å": {"Nb–O": 1.75}, "neighbours": {"Nb1, Nb4 and Nb5": "6 O at 1.81 to 2.27 Å [NbO₆ octahedron, uneven bonds, angles 74 to 105°]", "Nb2 and Nb6": "6 O (4 at 1.77 to 2.01 and 2 at 2.26 to 2.38 Å) [NbO₆ octahedron, uneven bonds, angles 73 to 105°]", "Nb3": "6 O (1 at 1.75, 4 at 2.00 to 2.12 and 1 at 2.46 Å) [NbO₆ octahedron, uneven bonds, angles 73 to 107°]", "O1, O3, O6, O8, O9 and O15": "2 Nb at 1.81 to 2.02 Å (164 to 180° apart)", "O2": "3 Nb (1 at 1.88, 1 at 2.12 and 1 at 2.38 Å, the nearest two 148° apart)", "O4, O5 and O11": "2 Nb (1 at 1.75 to 1.78 and 1 at 2.11 to 2.22 Å) (172 to 177° apart)", "O7": "4 Nb (2 at 2.01, 1 at 2.28 and 1 at 2.46 Å, the nearest two 142° apart)", "O10, O12, O13 and O14": "3 Nb (2 at 1.98 to 2.00 and 1 at 2.26 to 2.30 Å, the nearest two 146 to 148° apart)"}, "shortest_distances_of_other_pairs_Å": {"Nb–Nb": 3.32}, "lowest_mixture_of_other_formulas": [{"formula": "Nb2O5", "space_group": "C2/c", "share_of_atoms": 0.854, "formation_energy_eV_per_atom": -2.889, "structure_is_from": "the Materials Project"}, {"formula": "NbO2", "space_group": "I4_1/a", "share_of_atoms": 0.146, "formation_energy_eV_per_atom": -2.793, "structure_is_from": "the Materials Project"}], "energy_above_that_mixture_meV_per_atom": -7}, "measured": ["The measured magnetic order is antiferromagnetic, at low temperature (quoted by McQueen et al., arXiv:0708.0673, 2007).", "The measured Néel temperature is 12 K (quoted by McQueen et al., arXiv:0708.0673, 2007).", "A real order can be non-collinear, or repeat over a longer distance than any of the few arrangements that are calculated.", "Measured: volume 13.96 Å³/atom (diffraction)."], "notes_on_the_results": {"notes": ["Through its 6 O, each Nb shares edges with 0 to 4 Nb, and corners with 4 to 6 Nb (Nb–O–Nb 142 to 180°).", "Another structure of this formula, in space group Cmcm, is level with the crystal, and has nearly the same volume.", "The relaxed crystal is itself among the listed phases, one from the Materials Project, and the Materials Project or the COD lists a sample in its space group.", "The magnetic order is undecided, since the lowest states are too close to rank with confidence.", "Its Fermi level lies about 0.7 eV above a gap of about 2.2 eV, with 2 electrons between them for every 41 atoms."]}, "run_times": {"relaxation_and_ground_state": ["The learned potential PET-MAD, first guess at the structure, which DFT may not use (41 atoms): 24 s on 4 vCPUs (AMD EPYC).", "r²SCAN single point, 17 runs: from 9 s (41 atoms, 40 k-points, light settings) to 6.1 min (41 atoms, 225 k-points, spin-polarised) on 16 vCPUs (AMD EPYC), summing to 15 min.", "r²SCAN relaxation, 2 runs (41 atoms, 80 k-points): 35 s (5 steps) and 63 s (spin-polarised, 7 steps) on 16 vCPUs (AMD EPYC).", "r²SCAN single point with band energies (41 atoms, 225 k-points, bands at 147 k-points, spin-polarised): 4.2 min on 16 vCPUs (AMD EPYC).", "Together these used 5.7 vCPU-hours."]}}